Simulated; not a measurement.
{"formula": "LaNb7O19", "space_group": "P321", "property": "surface energy and band edges", "of": {"face": "(1 0 -1 1)", "terminations": ["O, with NbO at 0.11 Å and NbO5 at 0.32 Å beneath it as cut", "Nb2O3, with O at 0.31 Å, 2 O at 0.48 Å, O at 0.66 Å, NbO at 0.79 Å, Nb at 0.89 Å, NbO2 at 1.04 Å, O at 1.17 Å, 2 O at 1.49 Å, O at 1.62 Å, La2NbO at 1.79 Å, O at 1.95 Å, 2 O at 2.09 Å, O at 2.41 Å, NbO2 at 2.53 Å, Nb at 2.68 Å, NbO at 2.78 Å, O at 2.91 Å, 2 O at 3.09 Å, O at 3.26 Å, Nb2O3 at 3.57 Å and NbO2 at 4.15 Å beneath it as cut"]}, "method": {"name": "r²SCAN on a slab", "program": "dft"}, "notes": ["The cut breaks 14.6 Nb–O (1.93 to 2.49 Å) and 0.8 La–O (2.50 Å) bonds per nm², for the two new faces together.", "The slab's two sides differ, so its energy and stress are their means, and any pair of numbers is in the order of the terminations.", "The slab is bare and stoichiometric. A learned potential (PET-OMat) chose its cut.", "The remaining notes are on the crystal's structure and ground state.", "The gap in r²SCAN is typically 20 to 30% too narrow, by our tests."], "caution": "Some of these results are doubtful; see the notes after them.", "structure": {"cell": {"a": 6.255, "c": 20.11}, "sites": [["La", "2d", "1/3", "2/3", 0.1537], ["Nb", "2d", "1/3", "2/3", 0.8414], ["Nb", "3e", 0.6448, 0, 0], ["Nb", "3f", 0.359, 0, 0.5], ["Nb", "6g", 0.0004, 0.359, 0.3124], ["O", "2d", "1/3", "2/3", 0.0226], ["O", "2d", "1/3", "2/3", 0.2854], ["O", "2d", "1/3", "2/3", 0.511], ["O", "2d", "1/3", "2/3", 0.6821], ["O", "3e", 0.2429, 0, 0], ["O", "3f", 0.757, 0, 0.5], ["O", "6g", -0.0002, 0.7546, 0.6927], ["O", "6g", 0.0347, 0.4133, 0.4032], ["O", "6g", 0.0537, 0.4287, 0.7907], ["O", "6g", 0.0575, 0.6206, 0.9058]], "relaxed_in": "r²SCAN", "starting_structure": "a measured one from the Crystallography Open Database", "slab": {"atoms": 162, "thickness_A": 15.7, "surface_cell": {"a": 6.25, "b": 21.06, "gamma": 81.5}}}, "values": {"mean_surface_energy_J_per_m2": null, "ionisation_energy_eV": null, "electron_affinity_eV": null}, "ground_state": {"method": "r²SCAN", "program": "dft", "energy_above_hull_meV_per_atom": 0, "magnetic_order": "none"}, "notes_on_the_results": {"notes": ["As cut, the slab has an electric field inside, from a polar cut or from charge that passes between its sides, and it wasn't relaxed. Another termination of this face needn't have one. Such a field tilts a slab's levels, and makes its energy depend on its thickness. So its figures are unreliable, and none is given as a value."], "on_the_method": {"known_error": "None applies, since it gives no value."}}, "run_times": {"this_property": ["The learned potential PET-OMat, first guess at the structure, which DFT may not use (54 atoms): 17 s on 4 vCPUs (AMD EPYC).", "The learned potential PET-OMat, screening and relaxations of candidate slabs, 4 runs: from 5.2 min (at most 128 atoms, 1 face) to 16 min (at most 200 atoms, 4 faces) on 16 vCPUs (AMD EPYC), summing to 37 min.", "r²SCAN single point, 18 runs: from 26 s (108 atoms, 2 k-points, cell with vacuum) to 11 min (162 atoms, 27 k-points, cell with vacuum) on 16 vCPUs (AMD EPYC), summing to 58 min.", "r²SCAN single point, 3 runs (54 atoms, 20 k-points): 61 to 86 s each on 4 vCPUs (AMD EPYC), summing to 3.9 min.", "r²SCAN relaxation in a fixed cell, 6 runs (3 k-points, cell with vacuum): from 81 s (108 atoms, 9 steps) to 4.8 min (162 atoms, 11 steps) on 16 vCPUs (AMD EPYC), summing to 15 min.", "r²SCAN single point with band energies, 4 runs: from 19 s (54 atoms, 36 k-points, bands at 1 k-point) to 3.5 min (162 atoms, 4 k-points, bands at 11 k-points, cell with vacuum) on 16 vCPUs (AMD EPYC), summing to 10 min.", "r²SCAN single point with band energies (54 atoms, 16 k-points, bands at 1 k-point): 26 s on 4 vCPUs (AMD EPYC).", "HSE06 single point with band energies (54 atoms, 36 k-points, bands at 1 k-point): 2.2 min on 32 vCPUs (AMD EPYC).", "HSE06 single point, 2 runs (108 atoms, 2 k-points, cell with vacuum): 59 to 63 min each on 16 vCPUs (AMD EPYC).", "HSE06 single point (108 atoms, 2 k-points, cell with vacuum): 33 min on 32 vCPUs (AMD EPYC).", "Together these used 84 vCPU-hours.", "These runs were for 5 cuts of its faces together."]}}